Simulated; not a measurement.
{"formula": "GaAs3O9", "space_group": "Cc", "property": "band gap", "method": {"name": "HSE06, without phonons or spin–orbit coupling, but for the values that name the coupling", "program": "dft", "known_error": "In our tests on crystals other than halides to which it gave 4 to 6 eV, HSE06 missed 14 measured band gaps by 0.4 eV on average, nearly always too narrow, and 28 edges of absorption by as much, either way."}, "values": {"band_gap_eV": 4.62, "gap_type": "direct", "valence_top_at": "Γ", "conduction_bottom_at": "Γ", "least_direct_gap_eV": 4.62, "band_gap_with_spin_orbit_eV": 4.62}, "structure": {"cell": {"a": 13.481, "b": 6.665, "c": 9.672, "beta": 126.99}, "sites": [["Ga", "4a", 0, 0.2343, 0], ["As", "4a", 0.1295, 0.104, 0.8167], ["As", "4a", 0.2393, 0.4605, 0.7281], ["As", "4a", 0.3694, 0.0806, 0.6803], ["O", "4a", 0.0122, 0.1046, 0.8276], ["O", "4a", 0.1217, 0.0455, 0.1757], ["O", "4a", 0.1427, 0.3471, 0.7668], ["O", "4a", 0.1495, 0.3823, 0.0697], ["O", "4a", 0.2655, 0.2755, 0.6255], ["O", "4a", 0.2779, 0.0851, 0.0107], ["O", "4a", 0.3628, 0.4584, 0.4154], ["O", "4a", 0.404, 0.0309, 0.3562], ["O", "4a", 0.4819, 0.166, 0.6757]], "relaxed_in": "r²SCAN", "starting_structure": "a calculated one from the Alexandria database"}, "ground_state": {"method": "r²SCAN", "program": "dft", "energy_above_hull_meV_per_atom": 34, "band_gap_eV": 3.38, "magnetic_order": "none"}, "notes_on_the_results": {"notes": ["Spin–orbit coupling doesn't change the gap in r²SCAN on this structure, and so is taken not to change HSE06's."]}, "run_times": {"this_property": ["HSE06 single point with band energies (26 atoms, 18 k-points, bands at 4 k-points): 32 s on 16 vCPUs (AMD EPYC).", "r²SCAN+SOC single point with band energies (26 atoms, 36 k-points, with a search for the band edges over many further k-points): 91 s on 16 vCPUs (AMD EPYC).", "Together these used 33 vCPU-minutes.", "Of these, the runs added for a study of the band edges with spin–orbit coupling (methods run: r²SCAN+SOC) used 24 vCPU-minutes.", "A calculation may also rest on runs that weren't added for it."]}}